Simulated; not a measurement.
{"formula": "Rh2O3", "space_group": "R-3c", "property": "an error bar on a formation energy", "method": {"name": "BEEF-vdW's ensemble, starting from the crystal as relaxed in r²SCAN", "program": "VASP 6.6.1", "settings": {"compare": "elements"}, "run_in": "BEEF-vdW", "as_run": ["Energies in BEEF-vdW, by VASP. Each spread is one standard deviation over its ensemble of functionals, with the structures and densities held.", "The crystal was relaxed again in BEEF-vdW, without spin, as its ground state had no moments, and its volume grew by 4.6%."], "by_quantity": ["formation energy: BEEF-vdW, with its ensemble's spread"], "in_general": "The crystal, its elements and competing phases are relaxed in BEEF-vdW, a trained functional with an ensemble of variants (Wellendorff et al., 2012). Of our 124 nonmagnetic compounds, 65% had a measured enthalpy within one spread. BEEF-vdW's formation enthalpies were 0.18 eV per atom too shallow for insulators, 0.12 for carbides, nitrides and borides, and about right for intermetallics. The spread misses errors that all variants share, as in NiO. VASP gives the energies, their parts, forces and stresses, and ASE makes the ensemble's members from the parts. Our own scripts step the structures to their minima, take differences between phases, and work out the members' spread and shares."}, "notes": ["Energies in BEEF-vdW, by VASP. Each spread is one standard deviation over its ensemble of functionals, with the structures and densities held.", "It wasn't set against any competing phase."], "values": {"formation_energy_in_BEEF-vdW_in_eV_per_atom": -0.664, "spread_of_the_formation_energy_over_BEEF-vdW's_ensemble_in_eV_per_atom": 0.268}, "structure": {"cell": {"a": 5.139, "c": 13.879}, "sites": [["Rh", "12c", 0, 0, 0.151], ["O", "18e", 0.2998, 0, 0.25]], "relaxed_in": "r²SCAN", "starting_structure": "a calculated one from the Materials Project"}, "notes_on_the_results": {"notes": ["The crystal was relaxed again in BEEF-vdW, without spin, as its ground state had no moments, and its volume grew by 4.6%.", "Formation energy: −0.664 eV per atom, with a spread of 0.268, from fcc Rh (space group Fm-3m) and O₂ molecules."], "on_the_method": {"uncertainty_of_the_calculation": {"formation energy": "0.27 eV per atom"}}}, "run_times": {"this_calculation": ["VASP, BEEF-vdW single point, 2 runs (10 atoms): 57 s (4×4×4 k-mesh, light settings) and 63 s (6×6×6 k-mesh) on 16 vCPUs (AMD EPYC).", "The learned potential PET-OMat, finite-difference Hessian to precondition DFT's relaxation (10 atoms): 11 s on 4 vCPUs (AMD EPYC).", "VASP, BEEF-vdW relaxation (10 atoms, 108 k-points, 4 steps): 96 s on 16 vCPUs (Intel Xeon).", "VASP, BEEF-vdW single point with its error ensemble, 3 runs: from 28 s (1 atom, 20×20×20 k-mesh) to 4.4 min (2 atoms, 1 k-point, spin-polarised) on 16 vCPUs, summing to 5.8 min.", "Together these used 2.5 vCPU-hours."]}}